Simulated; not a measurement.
{"formula": "Am2TiO4", "space_group": "I4/mmm", "property": "relaxed structure and formation energy", "method": {"name": "r²SCAN+U (U = 1.4 eV on Ti)", "program": "dft", "known_error": "On oxides and halides with a U in our tests, it missed measured formation enthalpies by 0.03 eV per atom and volumes by 1% on average."}, "notes": ["DFT took every step of the relaxation. No distortion of lower symmetry was looked for, except any that an order of spins or orbitals brings, so the crystal may be unstable against one.", "The hull is built from a list of measured and predicted phases of these elements, in the same method. Most of those were relaxed by a learned potential and then loosely by DFT, which in a few left the potential's cell as it was.", "The energies of the metals with a U, and of O₂, F₂ and Cl₂, each have a shift that is fitted to measured formation enthalpies.", "The density takes Am's mass number as 243.", "A label such as O1 counts that element's sites, in the structure's order.", "Rough estimates, from structures that learned potentials relaxed, put some other structures of this formula higher, and DFT didn't calculate them.", "Nearly all the compounds of Am from which the hull is built are copies of like elements' compounds, so a missing competing phase is likelier than usual.", "A partly filled 5f shell has several states in r²SCAN, and a calculation can end in one that is up to 0.1 eV per atom above the lowest, with another gap and another ranking of the magnetic orders. In our tests against measurement, r²SCAN bound trivalent americium too weakly, by about 0.8 eV for each Am atom, and tetravalent by 0.4. So it can make americium divalent where it really isn't.", "The moments on americium are the spins alone, without the orbital moment. In trivalent americium, the usual kind, the orbital moment cancels the spin, so americium may really have no moment.", "Americium has no stable isotope, so this crystal is radioactive.", "r²SCAN+U can choose the wrong magnetic order, or give one to a crystal that really has none."], "caution": "Some of these results are doubtful; see the notes after them.", "structure": {"cell": {"a": 3.906, "c": 12.349}, "sites": [["Am", "4e", 0, 0, 0.3552], ["Ti", "2a", 0, 0, 0], ["O", "4c", 0, 0.5, 0], ["O", "4e", 0, 0, 0.1636]], "relaxed_in": "r²SCAN+U (U = 1.4 eV on Ti)", "before_relaxation": {"source": "a guess, made by putting other elements into another crystal's structure, with its cell estimated from like compounds, by learned potentials and a fit to DFT's volumes", "space_group": "I4/mmm", "cell": {"a": 3.912, "c": 12.394}, "sites": [["Am", "4e", 0, 0, 0.3562], ["Ti", "2a", 0, 0, 0], ["O", "4c", 0, 0.5, 0], ["O", "4e", 0, 0, 0.1638]]}}, "values": {"formation_energy_eV_per_atom": -3.221, "energy_above_hull_meV_per_atom": 3, "band_gap_eV": 0.0, "states_at_fermi_level_per_eV_per_atom": 0.23, "unenhanced_sommerfeld_coefficient_mJ_per_K2_per_mol_of_atoms": 0.54, "density_g_per_cm3": 10.54, "volume_Å3_per_atom": 13.46, "magnetic_order": "ferromagnetic", "kind_of_order_is_decided_in_this_method": false, "net_moment_μB_per_formula_unit": 14.0, "formation_energy_with_spin_orbit_eV_per_atom": -3.2, "band_gap_with_spin_orbit_eV": 0.0, "states_at_fermi_level_with_spin_orbit_per_eV_per_atom": null, "dimensions_of_bonding": 3, "is_polar": false, "nearest_neighbours_Å": {"Ti–O": 1.95, "Am–O": 2.37}, "neighbours": {"Am": "9 O (1 at 2.37, 4 at 2.65 and 4 at 2.77 Å)", "Ti": "6 O (4 at 1.95 and 2 at 2.02 Å) [TiO₆ octahedron]", "O1": "2 Ti at 1.95 Å (180° apart) and 4 Am at 2.65 Å", "O2": "1 Ti at 2.02 Å and 5 Am (1 at 2.37 and 4 at 2.77 Å)"}, "shortest_distances_of_other_pairs_Å": {"Am–Ti": 3.29, "Am–Am": 3.58, "Ti–Ti": 3.91}, "lowest_mixture_of_other_formulas": [{"formula": "Am3Ti2O7", "space_group": "Cmcm", "share_of_atoms": 0.857, "formation_energy_eV_per_atom": -3.278, "structure_is_by_analogy": true}, {"formula": "AmO", "space_group": "P6_3mc", "share_of_atoms": 0.143, "formation_energy_eV_per_atom": -2.901, "structure_is_by_analogy": true}], "energy_above_that_mixture_meV_per_atom": 3}, "notes_on_the_results": {"notes": ["The values with spin–orbit coupling rest on a further run, with no atom moved and the spins started along c. All the others leave it out. With Pa to Cm we haven't tested the coupling's effect on the formation energy against measurement, and it can differ much between functionals and between programs. The states vary steeply with energy near the Fermi level, so their average can be far from the density at that level itself.", "The states at the Fermi level are averaged over about 0.1 eV. Its bands overlap so little that this average may be what gives it most of them, so they and the Sommerfeld coefficient are only rough.", "Through its 9 O, Am shares faces with 5 Am and 4 Ti, edges with 4 Am, and corners with 8 Am and 1 Ti. Through its 6 O, Ti shares faces with 8 Am, and corners with 2 Am and 4 Ti (Ti–O–Ti 180°).", "The formation energy is relative to distorted double hcp Am (antiferromagnetic in r²SCAN, unlike the real metal), Ti's fitted energy and O₂'s fitted energy.", "The relaxed crystal is itself among the listed phases, one built by analogy with a form of Eu₂TiO₄.", "The magnetic order is undecided, since the lowest states are too close to rank with confidence.", "Occupations of the d shells' natural orbitals, out of 1 for each spin, with U = 1.4 eV on Ti: Ti, majority 0.30, 0.29 × 2, 0.27, 0.26 and minority 0.26, 0.25, 0.13, 0.12 × 2.", "The electrons with a U may settle in several states, and this is the lowest that a search found in this cell.", "It has no gap, as the valence and conduction bands overlap, by at least 0.05 eV. r²SCAN puts the filled 5f levels of americium too high and the empty ones too low, which can close a gap, and then makes its magnetic order unreliable.", "With spin–orbit coupling it has no gap, as the valence and conduction bands, of both spins together, overlap by at least 0.15 eV. Without it there is none, as they overlap by at least 0.05 eV. The two overlaps come from different k-points, so a change in them needn't all be the coupling's.", "The crystal comes out as a metal with its U, which suits insulators: a U favours moments, and an order of charges or orbitals that would open a gap can be missed."]}, "run_times": {"relaxation_and_ground_state": ["r²SCAN+U single point, 15 runs (spin-polarised): from 8 s (7 atoms, 75 k-points, light settings) to 2.1 min (14 atoms, 144 k-points, light settings) on 4 vCPUs (Intel Xeon), summing to 12 min.", "r²SCAN+U single point, 4 runs (spin-polarised): from 16 s (14 atoms, 144 k-points, light settings) to 76 s (14 atoms, 512 k-points) on 16 vCPUs (Intel Xeon), summing to 2.5 min.", "r²SCAN+U search for the lowest filling of the orbitals, 2 runs (7 atoms, 32 k-points, spin-polarised, light settings): 8 to 43 s each on 4 vCPUs (Intel Xeon).", "r²SCAN+U relaxation, 2 runs (spin-polarised): 39 s (7 atoms, 400 k-points, 6 steps) and 2.1 min (14 atoms, 200 k-points, 7 steps) on 16 vCPUs (Intel Xeon).", "r²SCAN+U single point with band energies, 3 runs (7 atoms, 1,024 k-points, spin-polarised): from 30 s (bands at 210 k-points) to 46 s (bands at 359 k-points) on 16 vCPUs (Intel Xeon), summing to 2.0 min.", "r²SCAN+U single point with band energies, 3 runs (7 atoms, 1,024 k-points, spin-polarised): from 87 s (bands at 13 k-points) to 91 s (bands at 30 k-points) on 4 vCPUs (Intel Xeon), summing to 4.4 min.", "r²SCAN+U single point with density of states (7 atoms, 243 k-points, 1,944-point k-mesh for the density of states, spin-polarised): 21 s on 16 vCPUs (Intel Xeon).", "r²SCAN+U+SOC single point with density of states (7 atoms, 243 k-points, 1,944-point k-mesh for the density of states): 1.9 min on 16 vCPUs (Intel Xeon).", "r²SCAN+U+SOC single point with band energies (7 atoms, 243 k-points, bands at 19 k-points): 1.9 min on 4 vCPUs (Intel Xeon).", "Together these used 3.8 vCPU-hours."]}}